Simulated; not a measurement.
{"formula": "K2SeBr6", "space_group": "P4/mnc", "property": "spin–orbit splittings at the band edges", "method": {"name": "r²SCAN with spin–orbit coupling", "program": "dft", "known_error": "In our tests on 11 semiconductors with no atom heavier than tellurium, r²SCAN's split-off energies were typically 5% under the measured ones (in Carrier and Wei, arXiv:cond-mat/0403409), while its gaps are usually too narrow, and its spin splittings have had only one test against measurement (Sakano et al., arXiv:1205.3005)."}, "notes": ["The bands, and so the gap, were made self-consistent with spin–orbit coupling, with no atom moved.", "The crystal has an inversion, which with time reversal keeps every level twofold, so no band's spins are split.", "The remaining notes are on the crystal's structure and ground state.", "The gap of a halide in r²SCAN+rVV10 is typically 25 to 35% too narrow, by our tests."], "values": {"r²SCAN_gap_without_the_coupling_eV": 2.02, "r²SCAN_gap_with_the_coupling_eV": 1.95, "valence_top_at": "M", "conduction_bottom_at": "R", "valence_spin_splitting_meV": 0, "valence_spin_splitting_coefficient_α_eV_Å": 0, "conduction_spin_splitting_meV": 0, "conduction_spin_splitting_coefficient_α_eV_Å": 0}, "structure": {"cell": {"a": 7.163, "c": 10.763}, "sites": [["K", "4d", 0, 0.5, 0.25], ["Se", "2a", 0, 0, 0], ["Br", "4e", 0, 0, 0.2403], ["Br", "8h", 0.2053, 0.2957, 0]], "relaxed_in": "r²SCAN+rVV10", "starting_structure": "a calculated one from the Materials Cloud three-dimensional crystals database, as copied in the data set Massive Atomic Diversity"}, "ground_state": {"method": "r²SCAN+rVV10", "program": "dft", "energy_above_hull_meV_per_atom": 0, "magnetic_order": "none"}, "notes_on_the_results": {"notes": ["Without the coupling, neither edge is a threefold level that lies clear of the other bands, so no split-off energy is given."]}, "run_times": {"this_property": ["r²SCAN single point, 2 runs (18 atoms): 12 s (36 k-points) and 15 s (72 k-points) on 4 vCPUs (AMD EPYC).", "r²SCAN single point with band energies (18 atoms, 36 k-points, bands at 30 k-points): 11 s on 16 vCPUs (AMD EPYC).", "r²SCAN single point with band energies (18 atoms, 36 k-points, bands at 13 k-points): 17 s on 4 vCPUs (AMD EPYC).", "r²SCAN+SOC single point with band energies (18 atoms, 36 k-points, with a search for the band edges over many further k-points): 20 s on 16 vCPUs (AMD EPYC).", "Together these used 11 vCPU-minutes."]}}